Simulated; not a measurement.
{"material": "amorphous Ge₃₄As₂₆Te₄₀", "nominal_atomic_percent": {"As": 26.0, "Ge": 34.0, "Te": 40.0}, "how_its_cells_were_made": "A learned potential (a NEP) cooled 6 melts of about 100 atoms (starting temperature 1200 K) at 0.7 K/ps, under 0.3 GPa, and another, PET-MAD, annealed them. VASP, in r²SCAN+rVV10 without spin, then relaxed each glass's atoms and volume at 0 K. The melts were cooled under a load, which was chosen to bring six trial glasses near their measured densities. So fast a quench leaves more disorder than a real glass has, and the composition may really crystallise or unmix.", "cell": "Number 4 of 6. One cell's values scatter about the glass's.", "atoms_in_the_cell": {"As": 26, "Ge": 34, "Te": 40}, "structure": {"method": "A learned potential's quench, last relaxed in r²SCAN+rVV10 by our DFT code.", "cubic_cell_side_angstrom": 14.449, "positions_angstrom": {"As": [[2.75, 9.87, 4.34], [3.0, 5.01, 1.16], [5.5, 12.89, 0.99], [14.19, 12.57, 3.22], [0.6, 6.81, 4.62], [8.59, 10.91, 2.89], [6.15, 12.0, 5.62], [12.2, 4.34, 6.37], [2.19, 7.67, 9.71], [12.94, 0.85, 6.27], [6.64, 14.14, 4.56], [13.19, 7.68, 8.22], [13.43, 10.56, 9.13], [11.6, 13.6, 12.14], [7.1, 14.09, 11.86], [13.54, 13.02, 9.34], [0.3, 6.12, 9.32], [2.23, 0.12, 10.55], [13.94, 6.3, 11.66], [5.35, 2.02, 2.69], [1.19, 8.82, 5.97], [5.12, 8.43, 7.02], [11.55, 5.87, 11.5], [8.86, 0.13, 5.56], [2.11, 11.03, 11.79], [0.58, 12.96, 11.49]], "Ge": [[12.13, 13.97, 0.11], [11.24, 3.54, 10.7], [4.85, 4.62, 5.24], [7.54, 7.45, 1.35], [9.31, 11.0, 14.11], [6.04, 6.14, 6.99], [7.66, 3.96, 11.11], [11.16, 6.81, 9.29], [0.75, 10.36, 2.9], [9.5, 0.25, 11.73], [4.46, 9.96, 0.17], [0.52, 5.21, 1.99], [2.95, 2.89, 14.34], [8.86, 6.48, 3.36], [1.4, 10.04, 9.6], [1.07, 1.63, 1.07], [7.64, 0.71, 7.78], [13.73, 8.43, 3.3], [10.32, 5.26, 7.59], [11.01, 3.42, 4.39], [0.12, 3.97, 12.15], [1.37, 13.49, 8.49], [2.83, 7.54, 7.35], [7.43, 13.07, 2.54], [3.6, 3.76, 3.19], [5.31, 2.29, 0.24], [6.62, 0.26, 14.18], [6.16, 8.24, 11.73], [3.78, 3.24, 8.51], [5.29, 6.24, 0.71], [12.94, 6.63, 5.96], [8.38, 6.91, 12.01], [10.63, 11.37, 11.91], [0.17, 12.11, 5.69]], "Te": [[6.02, 13.04, 8.0], [3.49, 7.7, 3.16], [13.67, 7.6, 0.76], [9.45, 11.46, 9.55], [9.94, 14.26, 9.12], [5.42, 9.47, 9.46], [8.58, 10.93, 5.54], [6.08, 1.75, 10.71], [2.75, 11.38, 7.8], [6.72, 4.34, 13.92], [9.82, 2.64, 12.75], [4.02, 12.72, 11.21], [3.99, 7.6, 13.13], [10.82, 4.95, 2.3], [12.85, 9.89, 11.61], [1.11, 9.66, 0.37], [0.4, 13.93, 13.97], [3.75, 14.35, 2.33], [6.34, 10.67, 12.77], [8.63, 2.72, 5.21], [5.11, 2.24, 6.38], [6.72, 4.89, 3.19], [8.58, 6.8, 6.28], [9.37, 3.15, 8.75], [13.5, 2.29, 10.44], [2.67, 3.75, 11.92], [6.28, 9.46, 2.57], [12.11, 12.85, 6.62], [9.58, 8.31, 14.14], [11.66, 11.79, 3.3], [13.66, 3.5, 0.14], [5.52, 5.22, 9.4], [12.31, 1.22, 3.75], [11.94, 11.29, 0.58], [8.86, 0.33, 1.13], [2.43, 4.98, 6.76], [11.57, 8.55, 4.75], [1.23, 2.8, 3.67], [9.0, 8.22, 9.73], [1.21, 0.27, 6.16]]}}, "density": {"method": "The volume that VASP's r²SCAN+rVV10 gave after the learned potential's quench.", "known_error": "It was about 4% under the measured density in 32 chalcogenide glasses and films.", "g_per_cm3": 5.24}, "thermal_conductivity": {"method": "Calculated by the harmonic theory of Allen and Feldman, in r²SCAN+rVV10 without spin, by our plane-wave PAW DFT code. That relaxed the cell's atoms again at its volume, to 0.003 eV/Å, and found its force constants by perturbation theory, at 300 eV and Γ. They were interpolated to 4×4×4 wavevectors. The long-ranged forces of the Born charges are left out in this cell, where the filled and empty levels at that k-point, which may be a defect's, lie within 0.5 eV, and the levels there are smeared by 0.05 eV. A mode's diffusivity sums its couplings to the others by the heat flux, and we gave that sum's delta function a Gaussian's standard deviation of 0.37 meV, which is four spacings of the lower half of the modes. The modes have Bose–Einstein statistics, and the structure is frozen at every temperature. Anharmonicity, the long free paths of sound waves, any electrons' heat and a film's interfaces are left out.", "known_error": "It usually reads low, and it failed its check on changes. For about 35 chalcogenide glasses and films at room temperature, it gave a median of about 0.75 of the measured value, and 0.6 to 1.15 for eight in ten. Most bulk selenides read about 0.7, as did Ge₂Sb₂Te₅, the best-measured film, while one laboratory's films and two Te-rich glasses mostly read high. It followed the changes among bulk Ge–Ga–Se glasses, but among like tellurides it did worse than assuming none. Other temperatures are unchecked, and many such glasses soften or crystallise below 600 K.", "at_300_k_w_per_m_k": 0.145, "along_x_y_and_z_at_300_k_w_per_m_k": [0.141, 0.133, 0.162], "by_temperature_w_per_m_k": {"100 K": 0.134, "150 K": 0.141, "200 K": 0.143, "250 K": 0.145, "300 K": 0.145, "400 K": 0.146, "500 K": 0.146, "600 K": 0.147}}, "run_times": ["r²SCAN+rVV10 relaxation, perturbation theory and Allen–Feldman sums in our DFT code (100 atoms): 1,221 s on 16 vCPUs (AMD EPYC)."]}